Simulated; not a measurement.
{"formula": "Sc8Ni2Zn", "space_group": "C2/m", "property": "plasma frequency and Fermi velocity", "method": {"name": "r²SCAN", "program": "The DFT code and BoltzTraP2 26.3.1", "known_error": "In our tests on 28 metals, its plasma frequencies missed the measured ones by 13% in the median and were mostly too high, most of all in the magnets Fe and FeSn, at 1.7 and 2.6 times the measured."}, "notes": ["BoltzTraP2 interpolated the bands from 931 irreducible k-points. The sums over the Fermi surface are at 300 K, without spin–orbit coupling. The plasma frequency is Drude's, unscreened. All electrons are taken to have one mean free path λ, which isn't calculated. Correlations that make electrons heavier are left out.", "These are the figures of the magnetic order that is given, and can change much with that order.", "The remaining notes are on the crystal's structure and ground state.", "r²SCAN can give a metal moments that are too large, or that the real one lacks, and can choose the wrong order."], "structure": {"cell": {"a": 16.4, "b": 3.313, "c": 8.579, "beta": 100.75}, "sites": [["Sc", "4i", 0.159, 0, 0.5078], ["Sc", "4i", 0.1769, 0, 0.8879], ["Sc", "4i", 0.3652, 0, 0.8217], ["Sc", "4i", 0.4729, 0, 0.3092], ["Ni", "4i", 0.258, 0, 0.2769], ["Zn", "2a", 0, 0, 0]], "relaxed_in": "r²SCAN", "starting_structure": "a calculated one from the Alexandria database"}, "values": {"plasma_frequency_eV": 1.98, "rms_fermi_velocity_1e5_m_per_s": 1.98, "resistivity_times_mean_free_path_1e-16_ohm_m2": 27.0, "lowest_plasma_frequency_eV": 1.07, "highest_plasma_frequency_eV": 2.69, "resistivity_times_mean_free_path_along_best_axis_1e-16_ohm_m2": 14.6, "resistivity_times_mean_free_path_along_worst_axis_1e-16_ohm_m2": 74.3}, "ground_state": {"method": "r²SCAN", "program": "dft", "energy_above_hull_meV_per_atom": 87, "magnetic_order": "antiferromagnetic"}, "notes_on_the_results": {"notes": ["The plasma frequency is 2.69 eV along b, 1.85 at 18° from [101] and 1.07 at 17° from [10−1], with a root mean square of 1.98. On their own k-mesh, these sums have 0.80 states per eV and atom at the Fermi level.", "The resistivity times λ is 14.6 × 10⁻¹⁶ Ω m² along b, 34.4 at 15° from [101] and 74.3 at 20° from [10−1], with a harmonic mean of 27.0."]}, "run_times": {"this_property": ["r²SCAN single point with band energies, 9 runs (22 atoms, 240 k-points, spin-polarised): from 2.1 min (bands at 137 k-points) to 4.4 min (bands at 320 k-points) on 16 vCPUs, summing to 27 min.", "BoltzTraP2, band interpolation and Boltzmann transport, 4 runs (22 atoms, 36 bands): from 5 s (56 irreducible k-points) to 11 s (931 irreducible k-points) on 4 vCPUs, summing to 27 s.", "Together these used 7.3 vCPU-hours."]}}